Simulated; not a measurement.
{"formula": "YTe", "space_group": "P6_3/mmc", "property": "band gap", "method": {"name": "HSE06, without phonons or spin–orbit coupling", "program": "dft", "known_error": "In our tests HSE06 closed several narrow gaps, of up to 0.3 eV, and an optical one of 0.75 eV. A zero can also be false where the real crystal has a lower symmetry."}, "notes": ["The calculation keeps the crystal's symmetry, so it could miss a gap that needs orbitals or charges to order, or atoms to pair."], "caution": "The crystal's structure or ground state is in some doubt; see the notes after the results.", "structure": {"cell": {"a": 4.241, "c": 7.526}, "sites": [["Y", "2a", 0, 0, 0], ["Te", "2c", "1/3", "2/3", 0.25]], "relaxed_in": "r²SCAN+rVV10", "starting_structure": "a calculated one from the Alexandria database"}, "values": {"band_gap_eV": 0.0, "band_gap_with_spin_orbit_eV": null}, "measured": ["Measured on TeY (Fm-3m): band gap 0 eV (a metal, no gap)."], "ground_state": {"method": "r²SCAN+rVV10", "program": "dft", "energy_above_hull_meV_per_atom": 19, "band_gap_eV": 0.0, "band_gap_with_spin_orbit_eV": 0.0, "magnetic_order": "none"}, "notes_on_the_results": {"notes": ["HSE06 with spin–orbit coupling wasn't run, since so plain a metal would have no gap with it either.", "The remaining notes are on the crystal's structure and ground state.", "The crystal lies 19 meV per atom above another structure of this formula, one built by analogy with a form of ScTe, in space group P6_3/mmc too but with its atoms arranged differently."]}, "run_times": {"this_property": ["HSE06 single point with band energies (4 atoms, 196 k-points, bands at 6 k-points): 15 s on 16 vCPUs (Intel Xeon)."]}}